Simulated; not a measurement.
{"formula": "Na2Ti3O7", "space_group": "P2_1/m", "property": "the optical frequencies, with the atoms that move in each", "method": {"name": "lattice dynamics at Γ, starting from the crystal as relaxed in vdW-DF-cx", "program": "VASP 6.6.1", "run_in": "vdW-DF-cx", "as_run": ["VASP calculated the vibrations at Γ from displacements in vdW-DF-cx, for the relaxed crystal."], "in_general": "The harmonic frequencies at the zone centre of the primitive cell are calculated in the ground state's own method and magnetic order, for a metal or an insulator. They leave out the longitudinal shift, anharmonicity and the rest of the zone, so they can't show that a crystal is stable. Against 15 or more crystals' measurements, r²SCAN's and HSE06's highest frequency was typically 2 or 3% off, more if soft. Our DFT code gives the force constants, or VASP the forces on displaced atoms, from which our own scripts take them. The scripts impose the crystal's symmetry and the acoustic sum rule, and find the modes."}, "notes": ["VASP calculated the vibrations at Γ from displacements in vdW-DF-cx, for the relaxed crystal."], "values": {"lowest_optical_vibration_at_Γ_in_cm⁻¹": 82, "highest_vibration_at_Γ_without_the_longitudinal_shift_in_cm⁻¹": 888}, "structure": {"cell": {"a": 8.588, "b": 3.797, "c": 9.111, "beta": 101.81}, "sites": [["Na", "2e", -0.0006, 0.25, 0.1592], ["Na", "2e", 0.1827, 0.25, 0.5851], ["Ti", "2e", 0.529, 0.25, 0.2797], ["Ti", "2e", 0.6461, 0.25, 0.9857], ["Ti", "2e", 0.748, 0.25, 0.6775], ["O", "2e", 0.3026, 0.25, 0.3153], ["O", "2e", 0.4145, 0.25, 0.0424], ["O", "2e", 0.5152, 0.25, 0.7546], ["O", "2e", 0.6441, 0.25, 0.4643], ["O", "2e", 0.718, 0.25, 0.1894], ["O", "2e", 0.8246, 0.25, 0.9096], ["O", "2e", 0.9415, 0.25, 0.6505]], "relaxed_in": "vdW-DF-cx", "starting_structure": "a measured one from the Crystallography Open Database"}, "notes_on_the_results": {"notes": ["Optical vibrations at Γ in cm⁻¹, each with the element that has the largest share of its kinetic energy: 82 (89% Na), 84 (87% Na), 101 (39% Ti), 112 (59% Ti), 116 (44% Na), 119 (89% Na), 119 (83% Na), 120 (84% Na), 139 (67% Na), 150 (54% O), 155 (44% Na), 156 (55% O), 158 (66% Na), 168 (70% Ti), 169 (37% Ti), 189 (56% Na), 190 (66% Ti), 192 (60% Ti), 201 (56% Na), 213 (82% O), 217 (57% Na), 218 (88% O), 226 (56% Na), 226 (35% Na), 231 (58% O), 243 (65% O), 246 (71% O), 248 (37% O), 252 (68% O), 267 (66% O), 273 (49% Ti), 274 (50% Ti), 275 (79% O), 277 (78% O), 281 (53% O), 289 (76% O), 290 (71% O), 305 (68% O), 309 (70% O), 312 (58% O), 327 (71% O), 337 (54% O), 340 (81% O), 375 (77% O), 376 (83% O), 386 (96% O), 401 (74% O), 425 (88% O), 435 (90% O), 451 (95% O), 463 (90% O), 467 (87% O), 469 (93% O), 483 (84% O), 506 (94% O), 536 (78% O), 547 (74% O), 562 (97% O), 562 (71% O), 603 (98% O), 627 (99% O), 651 (67% O), 667 (69% O), 697 (89% O), 722 (88% O), 797 (78% O), 823 (81% O), 862 (77% O), 888 (83% O). In a polar crystal these are the transverse frequencies.", "Each element's frequency in cm⁻¹, if one of its atoms moved in every primitive cell, all in step, with the other atoms held, as a root mean square over sites and directions: Na 168, Ti 344 and O 456. That leaves out the forces between an atom and its own copies, the nearest 3.8 Å away, so an atom that moved alone could be far faster. The root mean square of all the frequencies at Γ, with the three acoustic ones as zero, is 394 cm⁻¹."]}, "run_times": {"this_calculation": ["VASP, vdW-DF-cx forces in one displaced cell for Γ phonons, 48 runs (24 atoms, 36 k-points): 2.9 to 6.8 min each on 16 vCPUs, summing to 3.6 h."]}}